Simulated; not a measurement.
{"series": "Cl atoms in place of O in amorphous In–Ga oxides", "what_changes": "Ga's share of the cations, and the rate of cooling where the members' names differ in it", "about": "These values are gathered from the members' own records, and the series may have further members that aren't given here. A pair of members is compared in the methods that have both. The methods disagree on it if two put it in opposite orders, each by more than any stated margin, and it's otherwise too close to tell if one is within that margin. Signs are counted likewise. A percentage is null where the mean size is within the margin. Agreement between methods doesn't show that they're right.", "quantities": [{"quantity": "the mean over sites of the barrier of the lowest hop found at charge +1 (Cl moves to another place), in eV", "methods_and_checks": ["Plane-wave PAW DFT in our DFT code, in periodic amorphous cells of about 72 metal atoms that a learned potential quenched and r²SCAN relaxed. r²SCAN found the structures, and the hybrids are single points there. DD-PBE0 has 1/ε∞ of exact exchange, and HISS is a double range-separated hybrid. Each site is an O that was chosen at random, apart from its cell's others. \"HSE06, relaxed\" is no single point, but has each structure converged again in HSE06. At each charge DFT relaxed starting structures about the site. Where a first round of those gave a form of the wanted sort, with an even number of electrons, a learned potential proposed more. The lowest form of that sort was taken, which needn't be the lowest in the cell. Where hops were searched, it then settled, step by step, into any lower minimum that it reaches with its charge kept, either over less than 0.2 eV or, if that minimum is no hop away, by a way no higher than its lowest hop. The film wasn't annealed about it. At +1 it's the ion Cl⁻ at the chosen O's site, or within 2.5 Å of it. At −1, r²SCAN searched for a form that traps two further electrons on metals, of which one lies within 4.2 Å of that site or of the ion. Where there is none, or the level (+1/−1) lies over the conduction edge, it's a shallow donor as far as this search shows, and any such trap is at most metastable. Its starts had the ion at or beside its site, so that form and level are for an ion that has had no time to diffuse away. Parting into a neutral vacancy and a distant ion is often lower, and is estimated apart, where both were calculated. That adds the vacancy's formation energy to that of the added ion that is its cell's lowest in r²SCAN, with no interaction or barrier. Charge 0 wasn't searched, since all three traps of one electron that we tested gave it to the band in a larger cell. A hop moves the defect by over 1.5 Å, or changes which anions are bonded to each other. It keeps its charge all the way, and in r²SCAN has a barrier back of at least 0.15 eV. Ways on which the charge leaves for a band weren't aimed at, and don't count. A move of under 2.5 Å counts only if the ion both loses a metal and gains one. Changing places with an O was hardly searched. A hop may only cross the void that it's in, and leaving that can take several times as much, so the lowest doesn't show how mobile it is. Its hops were aimed at places between the film's atoms. Most leave its own site vacant, though an O may move in. Those by way of a second vacancy, which may be far lower, weren't searched. A hop's barrier is r²SCAN's highest saddle over the start, with no zero-point energy or correction for images. Where it has several, those within 0.1 eV of that one were tested too, and some lower ones, as where its prefactor is large. Its rate adds the waiting time over any of them that lengthens the wait by a quarter or more in some method. An untested one may still be the slowest. A rate is along that one way, and counts no time in any minimum but the start. A hop's end may fall further. A single hop may be undone, so these aren't the activation energies of diffusion. A hop is a site's lowest of its sort in r²SCAN, even where the defect would sooner ionise. A site has no value where none of that sort was converged, and may have none where its search suggests a lower one, so those that have one needn't be typical. Nor has it one in a method in which the hop is shallow, with a filled level at its start or a counted saddle over the conduction edge or within 0.3 eV of it. Of a site's hops that end with the same sort of bonds among anions, only the lowest counts, and none does where a lower way was left unjoined. Two sites that lead to one form and hop count once. The methods share their sites, so they can agree on a difference that is only the sites' scatter. At 14 sites of seven such defects in two compositions, r²SCAN's search was repeated with about twice the starts and paths. Two, of F and Cl in an O's place, found lower starts and hadn't ended. Of the others' 14 lowest barriers, eight stayed within 0.05 eV, and six fell, by 3 to 23%, so a lower hop is often missed. Converged again in cells four times as large, in r²SCAN at the lower cutoff, 13 barriers moved by 0.06 eV (root mean square; 4% of their mean), and one of them by about 20%. Another, which moves 26 atoms, didn't converge there. At the same structures, 94 r²SCAN barriers, none of them O₂'s, differed in VASP by 0.05 eV (root mean square; 4% of their mean), and the oxide ion's by 9%. Against the RPA at the same structures, 131 barriers of F, Cl, N₂ and the oxide ion differed by 8% in r²SCAN, 4% in HSE06, 5% in DD-PBE0 and 14% in HISS (root mean squares, over their mean of 1.3 eV). These defects' prefactors weren't tested, and nor was the harmonic approximation. We know of no measured barrier or rate that is surely this defect's, so these values are unchecked."], "members": [{"member": "In:Ga:Zn = 1:0:0, cooled at 30 K/ps", "note": "Over 6 of 7 sites, with a standard error of about 0.14.", "HSE06": 1.11, "DD-PBE0": 1.11, "HISS": 1.23, "HSE06, relaxed": 1.1}, {"member": "In:Ga:Zn = 3:1:0, cooled at 10 K/ps", "note": "Over 8 of 8 sites, with a standard error of about 0.16.", "r²SCAN": 1.29, "HSE06": 1.27, "DD-PBE0": 1.27, "HISS": 1.31}, {"member": "In:Ga:Zn = 2:1:0, cooled at 10 K/ps", "note": "Over 6 of 8 sites, with a standard error of about 0.19. Those that have it needn't be typical.", "r²SCAN": 1.79, "HSE06": 1.79, "DD-PBE0": 1.81, "HISS": 1.91, "HSE06, relaxed": 1.8}, {"member": "In:Ga:Zn = 1:1:0, cooled at 10 K/ps", "note": "Over 8 of 8 sites, with a standard error of about 0.24.", "r²SCAN": 1.86, "HSE06": 1.9, "DD-PBE0": 1.91, "HISS": 2.03, "HSE06, relaxed": 1.9}, {"member": "In:Ga:Zn = 1:2:0, cooled at 10 K/ps", "note": "Over 7 of 8 sites, with a standard error of about 0.31.", "r²SCAN": 2.02, "HSE06": 2.08, "DD-PBE0": 2.12, "HISS": 2.25, "HSE06, relaxed": 2.08}, {"member": "In:Ga:Zn = 1:5:0, cooled at 10 K/ps", "note": "Over 5 of 8 sites, with a standard error of about 0.30. Those that have it needn't be typical.", "r²SCAN": 2.04, "HSE06": 2.08, "DD-PBE0": 2.11, "HISS": 2.27, "HSE06, relaxed": 2.08}, {"member": "In:Ga:Zn = 0:1:0, cooled at 10 K/ps", "note": "Over 8 of 8 sites, with a standard error of about 0.22.", "r²SCAN": 1.2, "HSE06": 1.22, "DD-PBE0": 1.26, "HISS": 1.35, "HSE06, relaxed": 1.22}]}, {"quantity": "the mean over sites of log10 of the rate per second of the lowest hop found at charge +1 (Cl moves to another place), at 400 °C", "methods_and_checks": ["Plane-wave PAW DFT in our DFT code, in periodic amorphous cells of about 72 metal atoms that a learned potential quenched and r²SCAN relaxed. r²SCAN found the structures, and the hybrids are single points there. DD-PBE0 has 1/ε∞ of exact exchange, and HISS is a double range-separated hybrid. Each site is an O that was chosen at random, apart from its cell's others. \"HSE06, relaxed\" is no single point, but has each structure converged again in HSE06. At each charge DFT relaxed starting structures about the site. Where a first round of those gave a form of the wanted sort, with an even number of electrons, a learned potential proposed more. The lowest form of that sort was taken, which needn't be the lowest in the cell. Where hops were searched, it then settled, step by step, into any lower minimum that it reaches with its charge kept, either over less than 0.2 eV or, if that minimum is no hop away, by a way no higher than its lowest hop. The film wasn't annealed about it. At +1 it's the ion Cl⁻ at the chosen O's site, or within 2.5 Å of it. At −1, r²SCAN searched for a form that traps two further electrons on metals, of which one lies within 4.2 Å of that site or of the ion. Where there is none, or the level (+1/−1) lies over the conduction edge, it's a shallow donor as far as this search shows, and any such trap is at most metastable. Its starts had the ion at or beside its site, so that form and level are for an ion that has had no time to diffuse away. Parting into a neutral vacancy and a distant ion is often lower, and is estimated apart, where both were calculated. That adds the vacancy's formation energy to that of the added ion that is its cell's lowest in r²SCAN, with no interaction or barrier. Charge 0 wasn't searched, since all three traps of one electron that we tested gave it to the band in a larger cell. A hop moves the defect by over 1.5 Å, or changes which anions are bonded to each other. It keeps its charge all the way, and in r²SCAN has a barrier back of at least 0.15 eV. Ways on which the charge leaves for a band weren't aimed at, and don't count. A move of under 2.5 Å counts only if the ion both loses a metal and gains one. Changing places with an O was hardly searched. A hop may only cross the void that it's in, and leaving that can take several times as much, so the lowest doesn't show how mobile it is. Its hops were aimed at places between the film's atoms. Most leave its own site vacant, though an O may move in. Those by way of a second vacancy, which may be far lower, weren't searched. A hop's barrier is r²SCAN's highest saddle over the start, with no zero-point energy or correction for images. Where it has several, those within 0.1 eV of that one were tested too, and some lower ones, as where its prefactor is large. Its rate adds the waiting time over any of them that lengthens the wait by a quarter or more in some method. An untested one may still be the slowest. A rate is along that one way, and counts no time in any minimum but the start. A hop's end may fall further. A single hop may be undone, so these aren't the activation energies of diffusion. A hop is a site's lowest of its sort in r²SCAN, even where the defect would sooner ionise. A site has no value where none of that sort was converged, and may have none where its search suggests a lower one, so those that have one needn't be typical. Nor has it one in a method in which the hop is shallow, with a filled level at its start or a counted saddle over the conduction edge or within 0.3 eV of it. Of a site's hops that end with the same sort of bonds among anions, only the lowest counts, and none does where a lower way was left unjoined. Rates are from harmonic transition-state theory with quantum modes and no thermal expansion, times Skodje and Truhlar's tunnelling factor for a parabolic barrier. A prefactor is one saddle's rate divided by exp(−barrier/kT), so it includes the zero-point energy, which the barrier leaves out. Every method's rate has r²SCAN's prefactor, in which any other mode within 15 cm⁻¹ of zero counts as 15. Two sites that lead to one form and hop count once. The methods share their sites, so they can agree on a difference that is only the sites' scatter. At 14 sites of seven such defects in two compositions, r²SCAN's search was repeated with about twice the starts and paths. Two, of F and Cl in an O's place, found lower starts and hadn't ended. Of the others' 14 lowest barriers, eight stayed within 0.05 eV, and six fell, by 3 to 23%, so a lower hop is often missed. Converged again in cells four times as large, in r²SCAN at the lower cutoff, 13 barriers moved by 0.06 eV (root mean square; 4% of their mean), and one of them by about 20%. Another, which moves 26 atoms, didn't converge there. At the same structures, 94 r²SCAN barriers, none of them O₂'s, differed in VASP by 0.05 eV (root mean square; 4% of their mean), and the oxide ion's by 9%. Against the RPA at the same structures, 131 barriers of F, Cl, N₂ and the oxide ion differed by 8% in r²SCAN, 4% in HSE06, 5% in DD-PBE0 and 14% in HISS (root mean squares, over their mean of 1.3 eV). These defects' prefactors weren't tested, and nor was the harmonic approximation. We know of no measured barrier or rate that is surely this defect's, so these values are unchecked."], "members": [{"member": "In:Ga:Zn = 1:0:0, cooled at 30 K/ps", "note": "Over 6 of 7 sites, with a standard error of about 1.00.", "r²SCAN": 5.5, "HSE06": 5.2, "DD-PBE0": 5.2, "HISS": 4.4, "HSE06, relaxed": 5.3}, {"member": "In:Ga:Zn = 3:1:0, cooled at 10 K/ps", "note": "Over 8 of 8 sites, with a standard error of about 1.14.", "r²SCAN": 3.0, "HSE06": 3.1, "DD-PBE0": 3.0, "HISS": 2.6}, {"member": "In:Ga:Zn = 2:1:0, cooled at 10 K/ps", "note": "Over 6 of 8 sites, with a standard error of about 1.84. Those that have it needn't be typical.", "r²SCAN": -0.6, "HSE06": -0.6, "DD-PBE0": -0.7, "HISS": -1.5, "HSE06, relaxed": -0.7}, {"member": "In:Ga:Zn = 1:1:0, cooled at 10 K/ps", "note": "Over 7 of 8 sites, with a standard error of about 1.66.", "r²SCAN": -1.6, "HSE06": -1.9, "DD-PBE0": -2.1, "HISS": -3.0, "HSE06, relaxed": -2.0}, {"member": "In:Ga:Zn = 1:2:0, cooled at 10 K/ps", "note": "Over 7 of 8 sites, with a standard error of about 2.17.", "r²SCAN": -1.4, "HSE06": -1.8, "DD-PBE0": -2.1, "HISS": -3.1, "HSE06, relaxed": -1.8}, {"member": "In:Ga:Zn = 1:5:0, cooled at 10 K/ps", "note": "Over 5 of 8 sites, with a standard error of about 2.33. Those that have it needn't be typical.", "r²SCAN": -2.1, "HSE06": -2.4, "DD-PBE0": -2.7, "HISS": -3.8, "HSE06, relaxed": -2.4}, {"member": "In:Ga:Zn = 0:1:0, cooled at 10 K/ps", "note": "Over 8 of 8 sites, with a standard error of about 1.46.", "r²SCAN": 4.6, "HSE06": 4.4, "DD-PBE0": 4.1, "HISS": 3.5, "HSE06, relaxed": 4.4}], "agreement": {"margin": 3.3, "all methods": {"on_each_member's_sign": {"agree": 2, "disagree": 0, "too_close_to_tell": 5}, "on_each_pair's_order": {"agree": 12, "disagree": 0, "too_close_to_tell": 9}}, "HSE06 against r²SCAN": {"on_each_member's_sign": {"agree": 2, "disagree": 0, "too_close_to_tell": 5}, "on_each_pair's_order": {"agree": 12, "disagree": 0, "too_close_to_tell": 9}, "mean_difference": -0.2, "mean_absolute_difference_as_percent_of_the_mean_size": null, "mean_absolute_difference_in_changes_between_members_as_percent_of_their_mean_size": 5.6}, "DD-PBE0 against r²SCAN": {"on_each_member's_sign": {"agree": 2, "disagree": 0, "too_close_to_tell": 5}, "on_each_pair's_order": {"agree": 12, "disagree": 0, "too_close_to_tell": 9}, "mean_difference": -0.386, "mean_absolute_difference_as_percent_of_the_mean_size": null, "mean_absolute_difference_in_changes_between_members_as_percent_of_their_mean_size": 8.3}, "HISS against r²SCAN": {"on_each_member's_sign": {"agree": 2, "disagree": 0, "too_close_to_tell": 5}, "on_each_pair's_order": {"agree": 12, "disagree": 0, "too_close_to_tell": 9}, "mean_difference": -1.19, "mean_absolute_difference_as_percent_of_the_mean_size": null, "mean_absolute_difference_in_changes_between_members_as_percent_of_their_mean_size": 14.6}, "HSE06, relaxed against r²SCAN": {"on_each_member's_sign": {"agree": 2, "disagree": 0, "too_close_to_tell": 4}, "on_each_pair's_order": {"agree": 8, "disagree": 0, "too_close_to_tell": 7}, "mean_difference": -0.267, "mean_absolute_difference_as_percent_of_the_mean_size": null, "mean_absolute_difference_in_changes_between_members_as_percent_of_their_mean_size": 3.8}}}, {"quantity": "the mean over sites of the formation energy at charge +1, in eV", "methods_and_checks": ["Plane-wave PAW DFT in our DFT code, in periodic amorphous cells of about 72 metal atoms that a learned potential quenched and r²SCAN relaxed. r²SCAN found the structures, and the hybrids are single points there. DD-PBE0 has 1/ε∞ of exact exchange, and HISS is a double range-separated hybrid. Each site is an O that was chosen at random, apart from its cell's others. \"HSE06, relaxed\" is no single point, but has each structure converged again in HSE06. At each charge DFT relaxed starting structures about the site. Where a first round of those gave a form of the wanted sort, with an even number of electrons, a learned potential proposed more. The lowest form of that sort was taken, which needn't be the lowest in the cell. Where hops were searched, it then settled, step by step, into any lower minimum that it reaches with its charge kept, either over less than 0.2 eV or, if that minimum is no hop away, by a way no higher than its lowest hop. The film wasn't annealed about it. At +1 it's the ion Cl⁻ at the chosen O's site, or within 2.5 Å of it. At −1, r²SCAN searched for a form that traps two further electrons on metals, of which one lies within 4.2 Å of that site or of the ion. Where there is none, or the level (+1/−1) lies over the conduction edge, it's a shallow donor as far as this search shows, and any such trap is at most metastable. Its starts had the ion at or beside its site, so that form and level are for an ion that has had no time to diffuse away. Parting into a neutral vacancy and a distant ion is often lower, and is estimated apart, where both were calculated. That adds the vacancy's formation energy to that of the added ion that is its cell's lowest in r²SCAN, with no interaction or barrier. Charge 0 wasn't searched, since all three traps of one electron that we tested gave it to the band in a larger cell. A formation energy has the Fermi level at the same method's conduction edge, counts Cl from ½Cl₂ and O from ½O₂ at rest, and has Kumagai and Oba's correction for a charge's images. A level (q/q′) is the Fermi level at which those charges' lowest forms tie. Unless they say otherwise, levels are counted from the same method's conduction edge in the perfect cell, with its atoms at rest, so a positive one is in the band. The valence edge is that cell's highest filled level, and a level under it means that the holes would rather be in the band. Two charges' forms may lie at different places, and what is calculated from both then includes the energy of that move. A site that has no such form, as one that traps nothing, has no value. Two sites that lead to one form count once. The methods share their sites, so they can agree on a difference that is only the sites' scatter. At 30 sites of ten such defects in three compositions, r²SCAN's search was repeated with up to twice the starts and other random shakes. Of their 55 forms, 51 kept their energy within 0.05 eV. The other four differed by 0.3 to 0.5 eV (20 to 35% of r²SCAN's mean gap), two each way, so a search can miss a lower form. The two that fell were among the five traps beside F or Cl, so the level (+1/−1) may well be too high, there by 0.15 eV. In cells four times as large, relaxed again in r²SCAN at the lower cutoff and with no new search, 55 formation energies moved by 0.13 eV, and 39 levels by 0.12 (root mean squares; both about 9% of that gap). Those of charged added O, of two holes and of two trapped electrons moved by up to 0.5. At the same structures, 16 r²SCAN levels differed in VASP by 0.04 eV, and 47 formation energies by 0.08 (root mean squares; 3 and 6% of that gap). At 15 sites this defect's formation energy at +1 was higher there, by 0.13 eV (9%) on average, for a reason that we haven't traced. From each method's conduction edge, 27 two-electron levels of added O, and of N, F or Cl in an O's place, lay on average 0.60 eV higher in r²SCAN than in the RPA with G₀W₀'s edge, and 0.42 higher in HSE06 (20 and 14% of G₀W₀'s gap). DD-PBE0's and HISS's differed from the RPA's by 2 and 4% of it (root mean squares). No energy or level of this defect in an amorphous film was compared with a measurement, so those and their trends with composition are unchecked. In crystals, the enthalpies of making ZnCl₂, GaCl₃ and InCl₃ from their metals' oxides and Cl₂, with O₂ given off, were compared with measured ones, at 298 K and with r²SCAN's harmonic modes. HSE06's were 0.06 eV off for each Cl (a root mean square; 25% of these small enthalpies), within our bar of 0.2 eV, r²SCAN's 28%, DD-PBE0's 24% and HISS's 9%. HSE06's changes between metals were off by 12% of the measured changes, within our bar of 50%. None has dispersion, which would lower these open crystals, so errors may cancel there. HSE06's gap of amorphous InGaZnO₄ is 21% under measured ones, and DD-PBE0's and HISS's are 8 to 9% over."], "members": [{"member": "In:Ga:Zn = 1:0:0, cooled at 30 K/ps", "note": "Over 7 of 7 sites, with a standard error of about 0.21. At 4 of the 7 sites r²SCAN found no trap for further electrons at the defect. Hops were searched at 7 sites, which lets a form settle lower."}, {"member": "In:Ga:Zn = 3:1:0, cooled at 10 K/ps", "note": "Over 7 of 8 sites, with a standard error of about 0.11. At 2 of the 8 sites r²SCAN found no trap for further electrons at the defect. Hops were searched at 8 sites, which lets a form settle lower.", "r²SCAN": 1.69, "HSE06": 1.89, "DD-PBE0": 2.21, "HISS": 2.3, "HSE06, relaxed": 1.92}, {"member": "In:Ga:Zn = 2:1:0, cooled at 10 K/ps", "note": "Over 8 of 8 sites, with a standard error of about 0.09. At 1 of the 8 sites r²SCAN found no trap for further electrons at the defect. Hops were searched at 8 sites, which lets a form settle lower.", "r²SCAN": 1.59, "HSE06": 1.81, "DD-PBE0": 2.14, "HISS": 2.24, "HSE06, relaxed": 1.86}, {"member": "In:Ga:Zn = 1:1:0, cooled at 10 K/ps", "note": "Over 8 of 8 sites, with a standard error of about 0.13. Hops were searched at 8 sites, which lets a form settle lower.", "r²SCAN": 1.79, "HSE06": 2.05, "DD-PBE0": 2.43, "HISS": 2.48, "HSE06, relaxed": 2.08}, {"member": "In:Ga:Zn = 1:2:0, cooled at 10 K/ps", "note": "Over 8 of 8 sites, with a standard error of about 0.23. Hops were searched at 8 sites, which lets a form settle lower.", "r²SCAN": 1.72, "HSE06": 2.02, "DD-PBE0": 2.43, "HISS": 2.47, "HSE06, relaxed": 2.05}, {"member": "In:Ga:Zn = 1:5:0, cooled at 10 K/ps", "note": "Over 7 of 8 sites, with a standard error of about 0.21. Hops were searched at 8 sites, which lets a form settle lower.", "r²SCAN": 2.14, "HSE06": 2.49, "DD-PBE0": 2.96, "HISS": 2.96, "HSE06, relaxed": 2.52}, {"member": "In:Ga:Zn = 0:1:0, cooled at 10 K/ps", "note": "Over 8 of 8 sites, with a standard error of about 0.14. Hops were searched at 7 sites, which lets a form settle lower.", "r²SCAN": 3.13, "HSE06": 3.49, "DD-PBE0": 4.0, "HISS": 3.97, "HSE06, relaxed": 3.52}]}, {"quantity": "the mean over sites of the Fermi level at which the ion at charge +1 would take two electrons and part into a neutral vacancy and a distant ion, from the conduction edge, in eV", "methods_and_checks": ["Plane-wave PAW DFT in our DFT code, in periodic amorphous cells of about 72 metal atoms that a learned potential quenched and r²SCAN relaxed. r²SCAN found the structures, and the hybrids are single points there. DD-PBE0 has 1/ε∞ of exact exchange, and HISS is a double range-separated hybrid. Each site is an O that was chosen at random, apart from its cell's others. \"HSE06, relaxed\" is no single point, but has each structure converged again in HSE06. At each charge DFT relaxed starting structures about the site. Where a first round of those gave a form of the wanted sort, with an even number of electrons, a learned potential proposed more. The lowest form of that sort was taken, which needn't be the lowest in the cell. Where hops were searched, it then settled, step by step, into any lower minimum that it reaches with its charge kept, either over less than 0.2 eV or, if that minimum is no hop away, by a way no higher than its lowest hop. The film wasn't annealed about it. At +1 it's the ion Cl⁻ at the chosen O's site, or within 2.5 Å of it. At −1, r²SCAN searched for a form that traps two further electrons on metals, of which one lies within 4.2 Å of that site or of the ion. Where there is none, or the level (+1/−1) lies over the conduction edge, it's a shallow donor as far as this search shows, and any such trap is at most metastable. Its starts had the ion at or beside its site, so that form and level are for an ion that has had no time to diffuse away. Parting into a neutral vacancy and a distant ion is often lower, and is estimated apart, where both were calculated. That adds the vacancy's formation energy to that of the added ion that is its cell's lowest in r²SCAN, with no interaction or barrier. Charge 0 wasn't searched, since all three traps of one electron that we tested gave it to the band in a larger cell. A formation energy has the Fermi level at the same method's conduction edge, counts Cl from ½Cl₂ and O from ½O₂ at rest, and has Kumagai and Oba's correction for a charge's images. A level (q/q′) is the Fermi level at which those charges' lowest forms tie. Unless they say otherwise, levels are counted from the same method's conduction edge in the perfect cell, with its atoms at rest, so a positive one is in the band. The valence edge is that cell's highest filled level, and a level under it means that the holes would rather be in the band. Two charges' forms may lie at different places, and what is calculated from both then includes the energy of that move. A site that has no such form, as one that traps nothing, has no value. Two sites that lead to one form count once. The methods share their sites, so they can agree on a difference that is only the sites' scatter. At 30 sites of ten such defects in three compositions, r²SCAN's search was repeated with up to twice the starts and other random shakes. Of their 55 forms, 51 kept their energy within 0.05 eV. The other four differed by 0.3 to 0.5 eV (20 to 35% of r²SCAN's mean gap), two each way, so a search can miss a lower form. The two that fell were among the five traps beside F or Cl, so the level (+1/−1) may well be too high, there by 0.15 eV. In cells four times as large, relaxed again in r²SCAN at the lower cutoff and with no new search, 55 formation energies moved by 0.13 eV, and 39 levels by 0.12 (root mean squares; both about 9% of that gap). Those of charged added O, of two holes and of two trapped electrons moved by up to 0.5. At the same structures, 16 r²SCAN levels differed in VASP by 0.04 eV, and 47 formation energies by 0.08 (root mean squares; 3 and 6% of that gap). At 15 sites this defect's formation energy at +1 was higher there, by 0.13 eV (9%) on average, for a reason that we haven't traced. From each method's conduction edge, 27 two-electron levels of added O, and of N, F or Cl in an O's place, lay on average 0.60 eV higher in r²SCAN than in the RPA with G₀W₀'s edge, and 0.42 higher in HSE06 (20 and 14% of G₀W₀'s gap). DD-PBE0's and HISS's differed from the RPA's by 2 and 4% of it (root mean squares). No energy or level of this defect in an amorphous film was compared with a measurement, so those and their trends with composition are unchecked. In crystals, the enthalpies of making ZnCl₂, GaCl₃ and InCl₃ from their metals' oxides and Cl₂, with O₂ given off, were compared with measured ones, at 298 K and with r²SCAN's harmonic modes. HSE06's were 0.06 eV off for each Cl (a root mean square; 25% of these small enthalpies), within our bar of 0.2 eV, r²SCAN's 28%, DD-PBE0's 24% and HISS's 9%. HSE06's changes between metals were off by 12% of the measured changes, within our bar of 50%. None has dispersion, which would lower these open crystals, so errors may cancel there. HSE06's gap of amorphous InGaZnO₄ is 21% under measured ones, and DD-PBE0's and HISS's are 8 to 9% over."], "members": [{"member": "In:Ga:Zn = 1:0:0, cooled at 30 K/ps", "note": "Over 4 of 7 sites, with a standard error of about 0.06. Those that have it needn't be typical. At 3 of the 4 the vacancy is shallow in r²SCAN. Hops were searched at 7 sites, which lets a form settle lower.", "r²SCAN": 0.72, "HSE06": 0.65, "DD-PBE0": 0.37, "HISS": 0.4}, {"member": "In:Ga:Zn = 3:1:0, cooled at 10 K/ps", "note": "Over 6 of 8 sites, with a standard error of about 0.11. Those that have it needn't be typical. At 3 of the 6 the vacancy is shallow in r²SCAN. Hops were searched at 8 sites, which lets a form settle lower.", "r²SCAN": 1.01, "HSE06": 0.91, "DD-PBE0": 0.59, "HISS": 0.66}, {"member": "In:Ga:Zn = 2:1:0, cooled at 10 K/ps", "note": "Over 4 of 8 sites, with a standard error of about 0.17. Those that have it needn't be typical. At 2 of the 4 the vacancy is shallow in r²SCAN. Hops were searched at 8 sites, which lets a form settle lower.", "r²SCAN": 0.91, "HSE06": 0.76, "DD-PBE0": 0.43, "HISS": 0.44, "HSE06, relaxed": 0.72}, {"member": "In:Ga:Zn = 1:1:0, cooled at 10 K/ps", "note": "Over 6 of 8 sites, with a standard error of about 0.16. Those that have it needn't be typical. Hops were searched at 8 sites, which lets a form settle lower.", "r²SCAN": 0.8, "HSE06": 0.67, "DD-PBE0": 0.29, "HISS": 0.42, "HSE06, relaxed": 0.63}, {"member": "In:Ga:Zn = 1:2:0, cooled at 10 K/ps", "note": "Over 7 of 8 sites, with a standard error of about 0.16. Hops were searched at 8 sites, which lets a form settle lower.", "r²SCAN": 0.66, "HSE06": 0.47, "DD-PBE0": 0.05, "HISS": 0.17, "HSE06, relaxed": 0.44}, {"member": "In:Ga:Zn = 1:5:0, cooled at 10 K/ps", "note": "Over 6 of 8 sites, with a standard error of about 0.13. Those that have it needn't be typical. Hops were searched at 8 sites, which lets a form settle lower.", "r²SCAN": 0.68, "HSE06": 0.46, "DD-PBE0": -0.01, "HISS": 0.16, "HSE06, relaxed": 0.43}, {"member": "In:Ga:Zn = 0:1:0, cooled at 10 K/ps", "note": "Over 7 of 8 sites, with a standard error of about 0.05. Hops were searched at 7 sites, which lets a form settle lower.", "r²SCAN": -0.14, "HSE06": -0.38, "DD-PBE0": -0.89, "HISS": -0.7, "HSE06, relaxed": -0.41}], "agreement": {"margin": 0.24, "all methods": {"on_each_member's_sign": {"agree": 4, "disagree": 0, "too_close_to_tell": 3}, "on_each_pair's_order": {"agree": 9, "disagree": 0, "too_close_to_tell": 12}}, "HSE06 against r²SCAN": {"on_each_member's_sign": {"agree": 6, "disagree": 0, "too_close_to_tell": 1}, "on_each_pair's_order": {"agree": 10, "disagree": 0, "too_close_to_tell": 11}, "mean_difference": -0.157, "mean_absolute_difference_as_percent_of_the_mean_size": 22.4, "mean_absolute_difference_in_changes_between_members_as_percent_of_their_mean_size": 19.9}, "DD-PBE0 against r²SCAN": {"on_each_member's_sign": {"agree": 4, "disagree": 0, "too_close_to_tell": 3}, "on_each_pair's_order": {"agree": 9, "disagree": 0, "too_close_to_tell": 12}, "mean_difference": -0.544, "mean_absolute_difference_as_percent_of_the_mean_size": 77.4, "mean_absolute_difference_in_changes_between_members_as_percent_of_their_mean_size": 45.9}, "HISS against r²SCAN": {"on_each_member's_sign": {"agree": 4, "disagree": 0, "too_close_to_tell": 3}, "on_each_pair's_order": {"agree": 10, "disagree": 0, "too_close_to_tell": 11}, "mean_difference": -0.441, "mean_absolute_difference_as_percent_of_the_mean_size": 62.8, "mean_absolute_difference_in_changes_between_members_as_percent_of_their_mean_size": 28.7}, "HSE06, relaxed against r²SCAN": {"on_each_member's_sign": {"agree": 4, "disagree": 0, "too_close_to_tell": 1}, "on_each_pair's_order": {"agree": 5, "disagree": 0, "too_close_to_tell": 5}, "mean_difference": -0.22, "mean_absolute_difference_as_percent_of_the_mean_size": 34.5, "mean_absolute_difference_in_changes_between_members_as_percent_of_their_mean_size": 11.6}}}, {"quantity": "the mean over sites of the energy of filling the same site's vacancy from ½Cl₂, from charge 0 to +1, with electrons at the conduction edge, in eV", "methods_and_checks": ["Plane-wave PAW DFT in our DFT code, in periodic amorphous cells of about 72 metal atoms that a learned potential quenched and r²SCAN relaxed. r²SCAN found the structures, and the hybrids are single points there. DD-PBE0 has 1/ε∞ of exact exchange, and HISS is a double range-separated hybrid. Each site is an O that was chosen at random, apart from its cell's others. \"HSE06, relaxed\" is no single point, but has each structure converged again in HSE06. At each charge DFT relaxed starting structures about the site. Where a first round of those gave a form of the wanted sort, with an even number of electrons, a learned potential proposed more. The lowest form of that sort was taken, which needn't be the lowest in the cell. Where hops were searched, it then settled, step by step, into any lower minimum that it reaches with its charge kept, either over less than 0.2 eV or, if that minimum is no hop away, by a way no higher than its lowest hop. The film wasn't annealed about it. At +1 it's the ion Cl⁻ at the chosen O's site, or within 2.5 Å of it. At −1, r²SCAN searched for a form that traps two further electrons on metals, of which one lies within 4.2 Å of that site or of the ion. Where there is none, or the level (+1/−1) lies over the conduction edge, it's a shallow donor as far as this search shows, and any such trap is at most metastable. Its starts had the ion at or beside its site, so that form and level are for an ion that has had no time to diffuse away. Parting into a neutral vacancy and a distant ion is often lower, and is estimated apart, where both were calculated. That adds the vacancy's formation energy to that of the added ion that is its cell's lowest in r²SCAN, with no interaction or barrier. Charge 0 wasn't searched, since all three traps of one electron that we tested gave it to the band in a larger cell. A formation energy has the Fermi level at the same method's conduction edge, counts Cl from ½Cl₂ and O from ½O₂ at rest, and has Kumagai and Oba's correction for a charge's images. A level (q/q′) is the Fermi level at which those charges' lowest forms tie. Unless they say otherwise, levels are counted from the same method's conduction edge in the perfect cell, with its atoms at rest, so a positive one is in the band. The valence edge is that cell's highest filled level, and a level under it means that the holes would rather be in the band. Two charges' forms may lie at different places, and what is calculated from both then includes the energy of that move. A site that has no such form, as one that traps nothing, has no value. Two sites that lead to one form count once. The methods share their sites, so they can agree on a difference that is only the sites' scatter. At 30 sites of ten such defects in three compositions, r²SCAN's search was repeated with up to twice the starts and other random shakes. Of their 55 forms, 51 kept their energy within 0.05 eV. The other four differed by 0.3 to 0.5 eV (20 to 35% of r²SCAN's mean gap), two each way, so a search can miss a lower form. The two that fell were among the five traps beside F or Cl, so the level (+1/−1) may well be too high, there by 0.15 eV. In cells four times as large, relaxed again in r²SCAN at the lower cutoff and with no new search, 55 formation energies moved by 0.13 eV, and 39 levels by 0.12 (root mean squares; both about 9% of that gap). Those of charged added O, of two holes and of two trapped electrons moved by up to 0.5. At the same structures, 16 r²SCAN levels differed in VASP by 0.04 eV, and 47 formation energies by 0.08 (root mean squares; 3 and 6% of that gap). At 15 sites this defect's formation energy at +1 was higher there, by 0.13 eV (9%) on average, for a reason that we haven't traced. From each method's conduction edge, 27 two-electron levels of added O, and of N, F or Cl in an O's place, lay on average 0.60 eV higher in r²SCAN than in the RPA with G₀W₀'s edge, and 0.42 higher in HSE06 (20 and 14% of G₀W₀'s gap). DD-PBE0's and HISS's differed from the RPA's by 2 and 4% of it (root mean squares). No energy or level of this defect in an amorphous film was compared with a measurement, so those and their trends with composition are unchecked. In crystals, the enthalpies of making ZnCl₂, GaCl₃ and InCl₃ from their metals' oxides and Cl₂, with O₂ given off, were compared with measured ones, at 298 K and with r²SCAN's harmonic modes. HSE06's were 0.06 eV off for each Cl (a root mean square; 25% of these small enthalpies), within our bar of 0.2 eV, r²SCAN's 28%, DD-PBE0's 24% and HISS's 9%. HSE06's changes between metals were off by 12% of the measured changes, within our bar of 50%. None has dispersion, which would lower these open crystals, so errors may cancel there. HSE06's gap of amorphous InGaZnO₄ is 21% under measured ones, and DD-PBE0's and HISS's are 8 to 9% over."], "members": [{"member": "In:Ga:Zn = 1:0:0, cooled at 30 K/ps", "note": "Over 4 of 7 sites, with a standard error of about 0.17. Those that have it needn't be typical. Hops were searched at 7 sites, which lets a form settle lower.", "r²SCAN": -2.02, "HSE06": -1.64, "DD-PBE0": -1.37, "HISS": -1.72}, {"member": "In:Ga:Zn = 3:1:0, cooled at 10 K/ps", "note": "Over 6 of 8 sites, with a standard error of about 0.17. Those that have it needn't be typical. Hops were searched at 8 sites, which lets a form settle lower.", "r²SCAN": -2.14, "HSE06": -1.8, "DD-PBE0": -1.52, "HISS": -1.93}, {"member": "In:Ga:Zn = 2:1:0, cooled at 10 K/ps", "note": "Over 4 of 8 sites, with a standard error of about 0.34. Those that have it needn't be typical. Hops were searched at 8 sites, which lets a form settle lower.", "r²SCAN": -2.28, "HSE06": -1.9, "DD-PBE0": -1.62, "HISS": -2.0, "HSE06, relaxed": -1.85}, {"member": "In:Ga:Zn = 1:1:0, cooled at 10 K/ps", "note": "Over 6 of 8 sites, with a standard error of about 0.23. Those that have it needn't be typical. Hops were searched at 8 sites, which lets a form settle lower.", "r²SCAN": -2.11, "HSE06": -1.73, "DD-PBE0": -1.43, "HISS": -1.86, "HSE06, relaxed": -1.68}, {"member": "In:Ga:Zn = 1:2:0, cooled at 10 K/ps", "note": "Over 7 of 8 sites, with a standard error of about 0.35. Hops were searched at 8 sites, which lets a form settle lower.", "r²SCAN": -2.0, "HSE06": -1.48, "DD-PBE0": -1.13, "HISS": -1.4}, {"member": "In:Ga:Zn = 1:5:0, cooled at 10 K/ps", "note": "Over 7 of 8 sites, with a standard error of about 0.17. Hops were searched at 8 sites, which lets a form settle lower.", "r²SCAN": -2.05, "DD-PBE0": -1.16, "HISS": -1.46, "HSE06, relaxed": -1.5}, {"member": "In:Ga:Zn = 0:1:0, cooled at 10 K/ps", "note": "Over 7 of 8 sites, with a standard error of about 0.15. Hops were searched at 7 sites, which lets a form settle lower.", "r²SCAN": -0.95, "HSE06": -0.41, "DD-PBE0": -0.02, "HISS": -0.35, "HSE06, relaxed": -0.38}]}, {"quantity": "the mean over sites of the energy of filling the same site's vacancy from ½Cl₂, from charge +2 to +1, with electrons at the conduction edge, in eV", "methods_and_checks": ["Plane-wave PAW DFT in our DFT code, in periodic amorphous cells of about 72 metal atoms that a learned potential quenched and r²SCAN relaxed. r²SCAN found the structures, and the hybrids are single points there. DD-PBE0 has 1/ε∞ of exact exchange, and HISS is a double range-separated hybrid. Each site is an O that was chosen at random, apart from its cell's others. \"HSE06, relaxed\" is no single point, but has each structure converged again in HSE06. At each charge DFT relaxed starting structures about the site. Where a first round of those gave a form of the wanted sort, with an even number of electrons, a learned potential proposed more. The lowest form of that sort was taken, which needn't be the lowest in the cell. Where hops were searched, it then settled, step by step, into any lower minimum that it reaches with its charge kept, either over less than 0.2 eV or, if that minimum is no hop away, by a way no higher than its lowest hop. The film wasn't annealed about it. At +1 it's the ion Cl⁻ at the chosen O's site, or within 2.5 Å of it. At −1, r²SCAN searched for a form that traps two further electrons on metals, of which one lies within 4.2 Å of that site or of the ion. Where there is none, or the level (+1/−1) lies over the conduction edge, it's a shallow donor as far as this search shows, and any such trap is at most metastable. Its starts had the ion at or beside its site, so that form and level are for an ion that has had no time to diffuse away. Parting into a neutral vacancy and a distant ion is often lower, and is estimated apart, where both were calculated. That adds the vacancy's formation energy to that of the added ion that is its cell's lowest in r²SCAN, with no interaction or barrier. Charge 0 wasn't searched, since all three traps of one electron that we tested gave it to the band in a larger cell. A formation energy has the Fermi level at the same method's conduction edge, counts Cl from ½Cl₂ and O from ½O₂ at rest, and has Kumagai and Oba's correction for a charge's images. A level (q/q′) is the Fermi level at which those charges' lowest forms tie. Unless they say otherwise, levels are counted from the same method's conduction edge in the perfect cell, with its atoms at rest, so a positive one is in the band. The valence edge is that cell's highest filled level, and a level under it means that the holes would rather be in the band. Two charges' forms may lie at different places, and what is calculated from both then includes the energy of that move. A site that has no such form, as one that traps nothing, has no value. Two sites that lead to one form count once. The methods share their sites, so they can agree on a difference that is only the sites' scatter. At 30 sites of ten such defects in three compositions, r²SCAN's search was repeated with up to twice the starts and other random shakes. Of their 55 forms, 51 kept their energy within 0.05 eV. The other four differed by 0.3 to 0.5 eV (20 to 35% of r²SCAN's mean gap), two each way, so a search can miss a lower form. The two that fell were among the five traps beside F or Cl, so the level (+1/−1) may well be too high, there by 0.15 eV. In cells four times as large, relaxed again in r²SCAN at the lower cutoff and with no new search, 55 formation energies moved by 0.13 eV, and 39 levels by 0.12 (root mean squares; both about 9% of that gap). Those of charged added O, of two holes and of two trapped electrons moved by up to 0.5. At the same structures, 16 r²SCAN levels differed in VASP by 0.04 eV, and 47 formation energies by 0.08 (root mean squares; 3 and 6% of that gap). At 15 sites this defect's formation energy at +1 was higher there, by 0.13 eV (9%) on average, for a reason that we haven't traced. From each method's conduction edge, 27 two-electron levels of added O, and of N, F or Cl in an O's place, lay on average 0.60 eV higher in r²SCAN than in the RPA with G₀W₀'s edge, and 0.42 higher in HSE06 (20 and 14% of G₀W₀'s gap). DD-PBE0's and HISS's differed from the RPA's by 2 and 4% of it (root mean squares). No energy or level of this defect in an amorphous film was compared with a measurement, so those and their trends with composition are unchecked. In crystals, the enthalpies of making ZnCl₂, GaCl₃ and InCl₃ from their metals' oxides and Cl₂, with O₂ given off, were compared with measured ones, at 298 K and with r²SCAN's harmonic modes. HSE06's were 0.06 eV off for each Cl (a root mean square; 25% of these small enthalpies), within our bar of 0.2 eV, r²SCAN's 28%, DD-PBE0's 24% and HISS's 9%. HSE06's changes between metals were off by 12% of the measured changes, within our bar of 50%. None has dispersion, which would lower these open crystals, so errors may cancel there. HSE06's gap of amorphous InGaZnO₄ is 21% under measured ones, and DD-PBE0's and HISS's are 8 to 9% over."], "members": [{"member": "In:Ga:Zn = 1:0:0, cooled at 30 K/ps", "note": "Over 5 of 7 sites, with a standard error of about 0.09. Those that have it needn't be typical. Hops were searched at 7 sites, which lets a form settle lower.", "HSE06": -0.99, "DD-PBE0": -1.27, "HISS": -1.69, "HSE06, relaxed": -1.03}, {"member": "In:Ga:Zn = 3:1:0, cooled at 10 K/ps", "note": "Over 6 of 8 sites, with a standard error of about 0.24. Those that have it needn't be typical. Hops were searched at 8 sites, which lets a form settle lower.", "r²SCAN": -0.92, "HSE06": -0.77, "DD-PBE0": -1.12, "HISS": -1.43, "HSE06, relaxed": -0.79}, {"member": "In:Ga:Zn = 2:1:0, cooled at 10 K/ps", "note": "Over 4 of 8 sites, with a standard error of about 0.21. Those that have it needn't be typical. Hops were searched at 8 sites, which lets a form settle lower."}, {"member": "In:Ga:Zn = 1:1:0, cooled at 10 K/ps", "note": "Over 7 of 8 sites, with a standard error of about 0.24. Hops were searched at 8 sites, which lets a form settle lower.", "r²SCAN": -1.95, "HSE06": -1.91, "DD-PBE0": -2.38, "HISS": -2.62, "HSE06, relaxed": -1.94}, {"member": "In:Ga:Zn = 1:2:0, cooled at 10 K/ps", "note": "Over 7 of 8 sites, with a standard error of about 0.26. Hops were searched at 8 sites, which lets a form settle lower.", "r²SCAN": -1.89, "HSE06": -1.77, "DD-PBE0": -2.26, "HISS": -2.33, "HSE06, relaxed": -1.79}, {"member": "In:Ga:Zn = 1:5:0, cooled at 10 K/ps", "note": "Over 6 of 8 sites, with a standard error of about 0.32. Those that have it needn't be typical. Hops were searched at 8 sites, which lets a form settle lower.", "r²SCAN": -2.15, "HSE06": -2.13, "DD-PBE0": -2.75, "HISS": -2.85, "HSE06, relaxed": -2.16}, {"member": "In:Ga:Zn = 0:1:0, cooled at 10 K/ps", "note": "Over 7 of 8 sites, with a standard error of about 0.34. Hops were searched at 7 sites, which lets a form settle lower.", "r²SCAN": -2.38, "HSE06": -2.34, "DD-PBE0": -2.99, "HISS": -2.99, "HSE06, relaxed": -2.37}]}, {"quantity": "the mean over sites of the level (+1/−1) from the conduction edge, in eV", "methods_and_checks": ["Plane-wave PAW DFT in our DFT code, in periodic amorphous cells of about 72 metal atoms that a learned potential quenched and r²SCAN relaxed. r²SCAN found the structures, and the hybrids are single points there. DD-PBE0 has 1/ε∞ of exact exchange, and HISS is a double range-separated hybrid. Each site is an O that was chosen at random, apart from its cell's others. \"HSE06, relaxed\" is no single point, but has each structure converged again in HSE06. At each charge DFT relaxed starting structures about the site. Where a first round of those gave a form of the wanted sort, with an even number of electrons, a learned potential proposed more. The lowest form of that sort was taken, which needn't be the lowest in the cell. Where hops were searched, it then settled, step by step, into any lower minimum that it reaches with its charge kept, either over less than 0.2 eV or, if that minimum is no hop away, by a way no higher than its lowest hop. The film wasn't annealed about it. At +1 it's the ion Cl⁻ at the chosen O's site, or within 2.5 Å of it. At −1, r²SCAN searched for a form that traps two further electrons on metals, of which one lies within 4.2 Å of that site or of the ion. Where there is none, or the level (+1/−1) lies over the conduction edge, it's a shallow donor as far as this search shows, and any such trap is at most metastable. Its starts had the ion at or beside its site, so that form and level are for an ion that has had no time to diffuse away. Parting into a neutral vacancy and a distant ion is often lower, and is estimated apart, where both were calculated. That adds the vacancy's formation energy to that of the added ion that is its cell's lowest in r²SCAN, with no interaction or barrier. Charge 0 wasn't searched, since all three traps of one electron that we tested gave it to the band in a larger cell. A formation energy has the Fermi level at the same method's conduction edge, counts Cl from ½Cl₂ and O from ½O₂ at rest, and has Kumagai and Oba's correction for a charge's images. A level (q/q′) is the Fermi level at which those charges' lowest forms tie. Unless they say otherwise, levels are counted from the same method's conduction edge in the perfect cell, with its atoms at rest, so a positive one is in the band. The valence edge is that cell's highest filled level, and a level under it means that the holes would rather be in the band. Two charges' forms may lie at different places, and what is calculated from both then includes the energy of that move. A site that has no such form, as one that traps nothing, has no value. Two sites that lead to one form count once. The methods share their sites, so they can agree on a difference that is only the sites' scatter. At 30 sites of ten such defects in three compositions, r²SCAN's search was repeated with up to twice the starts and other random shakes. Of their 55 forms, 51 kept their energy within 0.05 eV. The other four differed by 0.3 to 0.5 eV (20 to 35% of r²SCAN's mean gap), two each way, so a search can miss a lower form. The two that fell were among the five traps beside F or Cl, so the level (+1/−1) may well be too high, there by 0.15 eV. In cells four times as large, relaxed again in r²SCAN at the lower cutoff and with no new search, 55 formation energies moved by 0.13 eV, and 39 levels by 0.12 (root mean squares; both about 9% of that gap). Those of charged added O, of two holes and of two trapped electrons moved by up to 0.5. At the same structures, 16 r²SCAN levels differed in VASP by 0.04 eV, and 47 formation energies by 0.08 (root mean squares; 3 and 6% of that gap). At 15 sites this defect's formation energy at +1 was higher there, by 0.13 eV (9%) on average, for a reason that we haven't traced. From each method's conduction edge, 27 two-electron levels of added O, and of N, F or Cl in an O's place, lay on average 0.60 eV higher in r²SCAN than in the RPA with G₀W₀'s edge, and 0.42 higher in HSE06 (20 and 14% of G₀W₀'s gap). DD-PBE0's and HISS's differed from the RPA's by 2 and 4% of it (root mean squares). No energy or level of this defect in an amorphous film was compared with a measurement, so those and their trends with composition are unchecked. In crystals, the enthalpies of making ZnCl₂, GaCl₃ and InCl₃ from their metals' oxides and Cl₂, with O₂ given off, were compared with measured ones, at 298 K and with r²SCAN's harmonic modes. HSE06's were 0.06 eV off for each Cl (a root mean square; 25% of these small enthalpies), within our bar of 0.2 eV, r²SCAN's 28%, DD-PBE0's 24% and HISS's 9%. HSE06's changes between metals were off by 12% of the measured changes, within our bar of 50%. None has dispersion, which would lower these open crystals, so errors may cancel there. HSE06's gap of amorphous InGaZnO₄ is 21% under measured ones, and DD-PBE0's and HISS's are 8 to 9% over."], "members": [{"member": "In:Ga:Zn = 3:1:0, cooled at 10 K/ps", "note": "Over 6 of 8 sites, with a standard error of about 0.19. It leaves out the 2 at which r²SCAN found no trap. At 5 of the 6 the trap is shallow in r²SCAN, and a larger cell may not hold it. Hops were searched at 8 sites, which lets a form settle lower.", "r²SCAN": 1.02, "HSE06": 0.9, "DD-PBE0": 0.58, "HISS": 0.63, "HSE06, relaxed": 0.87}, {"member": "In:Ga:Zn = 2:1:0, cooled at 10 K/ps", "note": "Over 7 of 8 sites, with a standard error of about 0.12. It leaves out the 1 at which r²SCAN found no trap. At 5 of the 7 the trap is shallow in r²SCAN, and a larger cell may not hold it. Hops were searched at 8 sites, which lets a form settle lower.", "r²SCAN": 1.24, "HSE06": 1.04, "DD-PBE0": 0.71, "HISS": 0.72, "HSE06, relaxed": 1.0}, {"member": "In:Ga:Zn = 1:1:0, cooled at 10 K/ps", "note": "Over 8 of 8 sites, with a standard error of about 0.12. At 3 of the 8 the trap is shallow in r²SCAN, and a larger cell may not hold it. Hops were searched at 8 sites, which lets a form settle lower.", "r²SCAN": 0.97, "HSE06": 0.81, "DD-PBE0": 0.43, "HISS": 0.54, "HSE06, relaxed": 0.77}, {"member": "In:Ga:Zn = 1:2:0, cooled at 10 K/ps", "note": "Over 8 of 8 sites, with a standard error of about 0.09. At 3 of the 8 the trap is shallow in r²SCAN, and a larger cell may not hold it. Hops were searched at 8 sites, which lets a form settle lower.", "r²SCAN": 0.81, "HSE06": 0.62, "DD-PBE0": 0.2, "HISS": 0.32, "HSE06, relaxed": 0.58}, {"member": "In:Ga:Zn = 1:5:0, cooled at 10 K/ps", "note": "Over 7 of 8 sites, with a standard error of about 0.13. At 3 of the 7 the trap is shallow in r²SCAN, and a larger cell may not hold it. Hops were searched at 8 sites, which lets a form settle lower.", "r²SCAN": 0.74, "HSE06": 0.53, "DD-PBE0": 0.05, "HISS": 0.24, "HSE06, relaxed": 0.5}, {"member": "In:Ga:Zn = 0:1:0, cooled at 10 K/ps", "note": "Over 8 of 8 sites, with a standard error of about 0.07. Hops were searched at 7 sites, which lets a form settle lower.", "r²SCAN": 0.26, "HSE06": 0.01, "DD-PBE0": -0.5, "HISS": -0.31, "HSE06, relaxed": -0.02}], "agreement": {"margin": 0.27, "all methods": {"on_each_member's_sign": {"agree": 3, "disagree": 0, "too_close_to_tell": 3}, "on_each_pair's_order": {"agree": 8, "disagree": 0, "too_close_to_tell": 7}}, "HSE06 against r²SCAN": {"on_each_member's_sign": {"agree": 5, "disagree": 0, "too_close_to_tell": 1}, "on_each_pair's_order": {"agree": 8, "disagree": 0, "too_close_to_tell": 7}, "mean_difference": -0.188, "mean_absolute_difference_as_percent_of_the_mean_size": 22.4, "mean_absolute_difference_in_changes_between_members_as_percent_of_their_mean_size": 13.7}, "DD-PBE0 against r²SCAN": {"on_each_member's_sign": {"agree": 3, "disagree": 0, "too_close_to_tell": 3}, "on_each_pair's_order": {"agree": 8, "disagree": 0, "too_close_to_tell": 7}, "mean_difference": -0.595, "mean_absolute_difference_as_percent_of_the_mean_size": 70.8, "mean_absolute_difference_in_changes_between_members_as_percent_of_their_mean_size": 36.4}, "HISS against r²SCAN": {"on_each_member's_sign": {"agree": 4, "disagree": 0, "too_close_to_tell": 2}, "on_each_pair's_order": {"agree": 8, "disagree": 0, "too_close_to_tell": 7}, "mean_difference": -0.483, "mean_absolute_difference_as_percent_of_the_mean_size": 57.5, "mean_absolute_difference_in_changes_between_members_as_percent_of_their_mean_size": 20.0}, "HSE06, relaxed against r²SCAN": {"on_each_member's_sign": {"agree": 5, "disagree": 0, "too_close_to_tell": 1}, "on_each_pair's_order": {"agree": 8, "disagree": 0, "too_close_to_tell": 7}, "mean_difference": -0.223, "mean_absolute_difference_as_percent_of_the_mean_size": 26.6, "mean_absolute_difference_in_changes_between_members_as_percent_of_their_mean_size": 13.2}}}, {"quantity": "the mean over sites of the formation energy at charge −1, in eV", "methods_and_checks": ["Plane-wave PAW DFT in our DFT code, in periodic amorphous cells of about 72 metal atoms that a learned potential quenched and r²SCAN relaxed. r²SCAN found the structures, and the hybrids are single points there. DD-PBE0 has 1/ε∞ of exact exchange, and HISS is a double range-separated hybrid. Each site is an O that was chosen at random, apart from its cell's others. \"HSE06, relaxed\" is no single point, but has each structure converged again in HSE06. At each charge DFT relaxed starting structures about the site. Where a first round of those gave a form of the wanted sort, with an even number of electrons, a learned potential proposed more. The lowest form of that sort was taken, which needn't be the lowest in the cell. Where hops were searched, it then settled, step by step, into any lower minimum that it reaches with its charge kept, either over less than 0.2 eV or, if that minimum is no hop away, by a way no higher than its lowest hop. The film wasn't annealed about it. At +1 it's the ion Cl⁻ at the chosen O's site, or within 2.5 Å of it. At −1, r²SCAN searched for a form that traps two further electrons on metals, of which one lies within 4.2 Å of that site or of the ion. Where there is none, or the level (+1/−1) lies over the conduction edge, it's a shallow donor as far as this search shows, and any such trap is at most metastable. Its starts had the ion at or beside its site, so that form and level are for an ion that has had no time to diffuse away. Parting into a neutral vacancy and a distant ion is often lower, and is estimated apart, where both were calculated. That adds the vacancy's formation energy to that of the added ion that is its cell's lowest in r²SCAN, with no interaction or barrier. Charge 0 wasn't searched, since all three traps of one electron that we tested gave it to the band in a larger cell. A formation energy has the Fermi level at the same method's conduction edge, counts Cl from ½Cl₂ and O from ½O₂ at rest, and has Kumagai and Oba's correction for a charge's images. A level (q/q′) is the Fermi level at which those charges' lowest forms tie. Unless they say otherwise, levels are counted from the same method's conduction edge in the perfect cell, with its atoms at rest, so a positive one is in the band. The valence edge is that cell's highest filled level, and a level under it means that the holes would rather be in the band. Two charges' forms may lie at different places, and what is calculated from both then includes the energy of that move. A site that has no such form, as one that traps nothing, has no value. Two sites that lead to one form count once. The methods share their sites, so they can agree on a difference that is only the sites' scatter. At 30 sites of ten such defects in three compositions, r²SCAN's search was repeated with up to twice the starts and other random shakes. Of their 55 forms, 51 kept their energy within 0.05 eV. The other four differed by 0.3 to 0.5 eV (20 to 35% of r²SCAN's mean gap), two each way, so a search can miss a lower form. The two that fell were among the five traps beside F or Cl, so the level (+1/−1) may well be too high, there by 0.15 eV. In cells four times as large, relaxed again in r²SCAN at the lower cutoff and with no new search, 55 formation energies moved by 0.13 eV, and 39 levels by 0.12 (root mean squares; both about 9% of that gap). Those of charged added O, of two holes and of two trapped electrons moved by up to 0.5. At the same structures, 16 r²SCAN levels differed in VASP by 0.04 eV, and 47 formation energies by 0.08 (root mean squares; 3 and 6% of that gap). At 15 sites this defect's formation energy at +1 was higher there, by 0.13 eV (9%) on average, for a reason that we haven't traced. From each method's conduction edge, 27 two-electron levels of added O, and of N, F or Cl in an O's place, lay on average 0.60 eV higher in r²SCAN than in the RPA with G₀W₀'s edge, and 0.42 higher in HSE06 (20 and 14% of G₀W₀'s gap). DD-PBE0's and HISS's differed from the RPA's by 2 and 4% of it (root mean squares). No energy or level of this defect in an amorphous film was compared with a measurement, so those and their trends with composition are unchecked. In crystals, the enthalpies of making ZnCl₂, GaCl₃ and InCl₃ from their metals' oxides and Cl₂, with O₂ given off, were compared with measured ones, at 298 K and with r²SCAN's harmonic modes. HSE06's were 0.06 eV off for each Cl (a root mean square; 25% of these small enthalpies), within our bar of 0.2 eV, r²SCAN's 28%, DD-PBE0's 24% and HISS's 9%. HSE06's changes between metals were off by 12% of the measured changes, within our bar of 50%. None has dispersion, which would lower these open crystals, so errors may cancel there. HSE06's gap of amorphous InGaZnO₄ is 21% under measured ones, and DD-PBE0's and HISS's are 8 to 9% over."], "members": [{"member": "In:Ga:Zn = 3:1:0, cooled at 10 K/ps", "note": "Over 6 of 8 sites, with a standard error of about 0.36. Those that have it needn't be typical. At 2 of the 8 sites r²SCAN found no trap for further electrons at the defect. At 5 of the 6 the trap is shallow in r²SCAN, and a larger cell may not hold it. Hops were searched at 8 sites, which lets a form settle lower.", "r²SCAN": 3.83, "HSE06": 3.79, "DD-PBE0": 3.46, "HISS": 3.65, "HSE06, relaxed": 3.73}, {"member": "In:Ga:Zn = 2:1:0, cooled at 10 K/ps", "note": "Over 7 of 8 sites, with a standard error of about 0.24. At 1 of the 8 sites r²SCAN found no trap for further electrons at the defect. At 5 of the 7 the trap is shallow in r²SCAN, and a larger cell may not hold it. Hops were searched at 8 sites, which lets a form settle lower.", "r²SCAN": 4.09, "HSE06": 3.91, "DD-PBE0": 3.57, "HISS": 3.68, "HSE06, relaxed": 3.87}, {"member": "In:Ga:Zn = 1:1:0, cooled at 10 K/ps", "note": "Over 8 of 8 sites, with a standard error of about 0.20. At 3 of the 8 the trap is shallow in r²SCAN, and a larger cell may not hold it. Hops were searched at 8 sites, which lets a form settle lower.", "r²SCAN": 3.74, "HSE06": 3.67, "DD-PBE0": 3.28, "HISS": 3.55, "HSE06, relaxed": 3.61}, {"member": "In:Ga:Zn = 1:2:0, cooled at 10 K/ps", "note": "Over 8 of 8 sites, with a standard error of about 0.22. At 3 of the 8 the trap is shallow in r²SCAN, and a larger cell may not hold it. Hops were searched at 8 sites, which lets a form settle lower.", "r²SCAN": 3.33, "HSE06": 3.25, "DD-PBE0": 2.83, "HISS": 3.1, "HSE06, relaxed": 3.21}, {"member": "In:Ga:Zn = 1:5:0, cooled at 10 K/ps", "note": "Over 8 of 8 sites, with a standard error of about 0.21. At 4 of the 8 the trap is shallow in r²SCAN, and a larger cell may not hold it. Hops were searched at 8 sites, which lets a form settle lower.", "r²SCAN": 3.61, "HSE06": 3.52, "DD-PBE0": 3.04, "HISS": 3.4, "HSE06, relaxed": 3.48}, {"member": "In:Ga:Zn = 0:1:0, cooled at 10 K/ps", "note": "Over 8 of 8 sites, with a standard error of about 0.23. Hops were searched at 7 sites, which lets a form settle lower.", "r²SCAN": 3.65, "HSE06": 3.52, "DD-PBE0": 3.0, "HISS": 3.34, "HSE06, relaxed": 3.49}], "agreement": {"margin": 0.51, "all methods": {"on_each_member's_sign": {"agree": 6, "disagree": 0}, "on_each_pair's_order": {"agree": 1, "disagree": 0, "too_close_to_tell": 14}}, "HSE06 against r²SCAN": {"on_each_member's_sign": {"agree": 6, "disagree": 0}, "on_each_pair's_order": {"agree": 1, "disagree": 0, "too_close_to_tell": 14}, "mean_difference": -0.0983, "mean_absolute_difference_as_percent_of_the_mean_size": 2.7, "mean_absolute_difference_in_changes_between_members_as_percent_of_their_mean_size": null}, "DD-PBE0 against r²SCAN": {"on_each_member's_sign": {"agree": 6, "disagree": 0}, "on_each_pair's_order": {"agree": 1, "disagree": 0, "too_close_to_tell": 14}, "mean_difference": -0.512, "mean_absolute_difference_as_percent_of_the_mean_size": 13.8, "mean_absolute_difference_in_changes_between_members_as_percent_of_their_mean_size": null}, "HISS against r²SCAN": {"on_each_member's_sign": {"agree": 6, "disagree": 0}, "on_each_pair's_order": {"agree": 1, "disagree": 0, "too_close_to_tell": 14}, "mean_difference": -0.255, "mean_absolute_difference_as_percent_of_the_mean_size": 6.9, "mean_absolute_difference_in_changes_between_members_as_percent_of_their_mean_size": null}, "HSE06, relaxed against r²SCAN": {"on_each_member's_sign": {"agree": 6, "disagree": 0}, "on_each_pair's_order": {"agree": 1, "disagree": 0, "too_close_to_tell": 14}, "mean_difference": -0.143, "mean_absolute_difference_as_percent_of_the_mean_size": 3.9, "mean_absolute_difference_in_changes_between_members_as_percent_of_their_mean_size": null}}}]}